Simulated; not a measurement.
{"formula": "Ru2Al3", "space_group": "I4/mmm", "property": "Bader charges", "method": {"name": "r²SCAN, with Bader's analysis of the density", "program": "our DFT code", "known_error": "In our tests on over 100 crystals, our DFT code's and VASP's mean charges of an element differed by 0.01 e in the median, and by about 0.3 e at most, in perchlorates, where our DFT code's match a calculation with all the electrons."}, "notes": ["A Bader charge is not an oxidation state: in a salt it's usually smaller, and in an alloy it also counts how the atoms share the space.", "Our own script averages the atoms' charges, and gives any maximum of the density on a bond between two like atoms of a non-metal or metalloid to those atoms.", "Electrons between the atoms, as in an electride, count as an atom's unless the density has a maximum there."], "structure": {"cell": {"a": 3.077, "c": 14.282}, "sites": [["Ru", "4e", 0, 0, 0.3942], ["Al", "2a", 0, 0, 0], ["Al", "4e", 0, 0, 0.1939]], "relaxed_in": "r²SCAN", "starting_structure": "a calculated one from the Materials Project"}, "values": {"mean_charges_e": {"Ru": -2.87, "Al": 1.91}, "mean_basin_volumes_Å3": {"Ru": 25.1, "Al": 5.8}}, "ground_state": {"method": "r²SCAN", "program": "our DFT code", "energy_above_hull_meV_per_atom": 0, "magnetic_order": "none"}, "run_times": {"this_property": ["Our DFT code, r²SCAN single point with Bader charges (5 atoms, 1,600 k-points): 14 s on 4 vCPUs (AMD EPYC)."]}}